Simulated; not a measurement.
{"formula": "Y3ScAu4", "space_group": "P4/mmm", "property": "Bader charges", "method": {"name": "r²SCAN, with Bader's analysis of the density", "program": "our DFT code", "known_error": "In our tests on over 100 crystals, our DFT code's and VASP's mean charges of an element differed by 0.01 e in the median, and by about 0.3 e at most, in perchlorates, where our DFT code's match a calculation with all the electrons."}, "notes": ["Sites are numbered by element in the order of the structure's list, and are given only where an element's atoms differ by 0.05 e or more.", "A Bader charge is not an oxidation state: in a salt it's usually smaller, and in an alloy it also counts how the atoms share the space.", "Our own script averages the atoms' charges, and gives any maximum of the density on a bond between two like atoms of a non-metal or metalloid to those atoms.", "Electrons between the atoms, as in an electride, count as an atom's unless the density has a maximum there.", "The values leave out spin–orbit coupling."], "structure": {"cell": {"a": 3.526, "c": 14.214}, "sites": [["Y", "1a", 0, 0, 0], ["Y", "2g", 0, 0, 0.2569], ["Sc", "1b", 0, 0, 0.5], ["Au", "2h", 0.5, 0.5, 0.1275], ["Au", "2h", 0.5, 0.5, 0.3904]], "relaxed_in": "r²SCAN", "starting_structure": "a calculated one from the Alexandria database"}, "values": {"mean_charges_e": {"Y": 1.73, "Sc": 1.65, "Au": -1.71}, "charges_of_unlike_sites_e": {"Au1": -1.74, "Au2": -1.69}, "mean_basin_volumes_Å3": {"Y": 15.5, "Sc": 11.2, "Au": 29.7}}, "ground_state": {"method": "r²SCAN", "program": "our DFT code", "energy_above_hull_meV_per_atom": 40, "magnetic_order": "none"}, "run_times": {"this_property": ["Our DFT code, r²SCAN single point with Bader charges (8 atoms, 484 k-points): 19 s on 4 vCPUs (AMD EPYC)."]}}